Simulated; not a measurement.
{"formula": "Mg3CrN4", "space_group": "Pmn2_1", "property": "Seebeck coefficient against doping and temperature", "of": {"carriers": "holes"}, "method": {"name": "Boltzmann equation at a constant relaxation time, on r²SCAN's bands with spin–orbit coupling", "program": "The DFT code and BoltzTraP2 26.3.1", "known_error": "In our only tests with gaps over 1 eV in r²SCAN, on three oxides and TiCoSb, whose gaps reach 2.2 eV, it fell short of all 14 measured coefficients, typically by a third."}, "notes": ["BoltzTraP2 interpolated the bands from 169 k-points that symmetry leaves distinct, and misses further points near the edges by about 1 meV.", "Each mass is that of one parabolic band with as many holes and the same conductivity or Seebeck coefficient.", "The values without an axis are for grains of all orientations side by side.", "While one sign of carrier conducts, the coefficient depends on how the relaxation time changes with energy, and not on its length. The second set of values has scattering in proportion to the density of states, which in doped crystals missed measurements by more, nearly always falling short, and sometimes had the wrong sign.", "Doping only moves the Fermi level in the static crystal's bands, which is crude at 10²¹ per cm³. Phonon drag and polarons are left out, and whether the crystal can be so doped or so heated isn't calculated.", "The remaining notes are on the crystal's structure and ground state.", "The gap in r²SCAN is typically 20 to 30% too narrow, by our tests."], "caution": "Some of these results are doubtful; see the notes after them.", "values": {"net_doping_per_cm3": [1e+18, 1e+19, 1e+20, 1e+21], "seebeck_coefficient_microvolt_per_K": {"300 K": [656, 459, 269, 116], "600 K": [771, 573, 376, 192], "900 K": [829, 631, 433, 241]}, "seebeck_coefficient_with_scattering_by_density_of_states_microvolt_per_K": {"300 K": [548, 352, 172, 31], "600 K": [677, 479, 283, 107], "900 K": [750, 551, 354, 168]}, "seebeck_coefficient_by_axis_microvolt_per_K": {"a": {"300 K": [646, 448, 258, 99], "600 K": [751, 553, 356, 171], "900 K": [808, 610, 412, 220]}, "b": {"300 K": [641, 444, 255, 104], "600 K": [755, 557, 361, 178], "900 K": [818, 619, 422, 231]}, "c": {"300 K": [683, 486, 294, 141], "600 K": [798, 600, 403, 216], "900 K": [851, 652, 455, 260]}}, "conductivity_over_relaxation_time_1e18_per_ohm_m_s": {"300 K": [0.015, 0.15, 1.5, 12], "600 K": [0.0097, 0.097, 0.96, 8.3], "900 K": [0.007, 0.07, 0.69, 6.4]}, "conductivity_over_relaxation_time_by_axis_1e18_per_ohm_m_s": {"a": {"300 K": [0.018, 0.18, 1.7, 13], "600 K": [0.01, 0.1, 1.0, 8.2], "900 K": [0.0067, 0.067, 0.66, 5.9]}, "b": {"300 K": [0.013, 0.13, 1.3, 9.1], "600 K": [0.0074, 0.074, 0.72, 6.0], "900 K": [0.005, 0.05, 0.5, 4.5]}, "c": {"300 K": [0.014, 0.14, 1.4, 13], "600 K": [0.012, 0.12, 1.1, 11], "900 K": [0.0093, 0.093, 0.93, 8.9]}}, "fermi_level_below_the_valence_band_top_eV": {"300 K": [-0.12, -0.06, 0.0, 0.09], "600 K": [-0.33, -0.21, -0.09, 0.04], "900 K": [-0.57, -0.39, -0.21, -0.02]}, "conductivity_mass_in_electron_masses": {"300 K": [1.8, 1.9, 1.9, 2.4], "600 K": [2.9, 2.9, 3.0, 3.4], "900 K": [4.0, 4.0, 4.1, 4.4]}, "seebeck_mass_in_electron_masses": {"300 K": [3.5, 3.5, 3.7, 4.3], "600 K": [4.3, 4.3, 4.3, 4.5], "900 K": [4.5, 4.5, 4.5, 4.5]}, "highest_power_factor_over_relaxation_time_1e10_W_per_m_K2_s": {"300 K": 16, "600 K": 30, "900 K": 37}, "doping_at_that_power_factor_per_cm3": {"300 K": 7e+20, "600 K": 1e+21, "900 K": 1e+21}, "seebeck_coefficient_at_that_power_factor_microvolt_per_K": {"300 K": 135, "600 K": 192, "900 K": 241}, "gap_of_these_bands_eV": 2.03}, "structure": {"cell": {"a": 6.556, "b": 5.678, "c": 5.147}, "sites": [["Mg", "2a", 0, 0.1525, 0], ["Mg", "4b", 0.247, 0.3282, 0.4983], ["Cr", "2a", 0, 0.8259, 0.4885], ["N", "2a", 0, 0.1176, 0.5916], ["N", "2a", 0, 0.8214, 0.1561], ["N", "4b", 0.2215, 0.6821, 0.5934]], "relaxed_in": "r²SCAN", "starting_structure": "a calculated one from the Alexandria database"}, "ground_state": {"method": "r²SCAN", "program": "dft", "energy_above_hull_meV_per_atom": 0, "magnetic_order": "none"}, "notes_on_the_results": {"notes": ["The bands have a gap of 2.03 eV, against a gap of 2.03 eV without spin–orbit coupling.", "Within 0.3 eV of their top, the valence bands have maxima at the zone-boundary point k = (0, 0.5, 0) (one valley), at a point near k = (0, 0, 0.36) (2 valleys, 0.02 eV lower), at the zone-boundary point k = (0.5, 0, 0.5) (one valley, shared by 2 bands, 0.11 eV lower), at a point near k = (0.27, 0.15, 0.43) (4 valleys, 0.29 eV lower) and further off at other points. Here k is in the reciprocal axes of the conventional cell. Valleys with a barrier of under 15 meV between them count as one.", "The highest power factor is sought among the dopings of 10¹⁷ to 10²¹ per cm³ that give the coefficient the carriers' own sign, and leave the Fermi level within 0.5 eV of the gap. At 600 and 900 K it is still rising at one of those limits."]}, "run_times": {"this_property": ["r²SCAN+SOC single point with band energies, 3 runs (16 atoms, 48 k-points): from 18 s (bands at 45 k-points) to 36 s (bands at 138 k-points) on 16 vCPUs, summing to 84 s.", "BoltzTraP2, band interpolation and Boltzmann transport (16 atoms, 22 bands, 169 irreducible k-points): 10 s on 4 vCPUs (AMD EPYC).", "BoltzTraP2, band interpolation and search for valleys (16 atoms, 22 bands, 169 irreducible k-points): 5 s on 4 vCPUs (AMD EPYC).", "Together these used 23 vCPU-minutes."]}}